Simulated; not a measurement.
{"film": "amorphous Ga–Zn oxide (Ga:Zn = 5:1)", "defect": "one added H", "method": "Plane-wave PAW DFT in VASP 6.6.1, with the potentials In_d, Ga_d_GW, Zn, O and H, at 450 eV, in a periodic amorphous cell of about 72 metal atoms, made self-consistent at the one k-point (¼, ¼, ¼). Each run begins with a rough one in PBEsol, which in a charged cell gives a BRMIX warning, as it starts from neutral atoms. Every run is a single point at a structure that r²SCAN relaxed in our DFT code, in a cell that a learned potential had quenched. A defect's structure is a minimum from a search about one site. It needn't be the lowest there, nor its charge the stable one. The cell has one defect for about 100 O, and a uniform background cancels any charge. Its O are matched to the perfect film's by the least movement, which also names any vacant site, and a distance from the defect is from the nearest of that site and its H. r²SCAN and LAK are meta-GGAs, and HSE06 is a screened hybrid. A quadrupole coupling, as NMR sees it, is C_Q = eQV_zz/h, where V_zz is the largest principal value in size of the electric field gradient at the nucleus, with the atoms at rest and no spin. η is that tensor's asymmetry, from 0 to 1, and near 1 the sign of C_Q means little. Q is 2.85783 for ²H, −25.58 for ¹⁷O, 772 for ¹¹⁵In, 107 for ⁷¹Ga and 122 for ⁶⁷Zn, in mb (Pyykkö, Mol. Phys. 116, 1328, 2018), the last good to 8%. The cores are frozen, so their polarisation is left out. The atoms described are any H, any hydroxyl's O, the nearest metal to any H on metal and, where electrons are trapped, the nearby metal or pair of metals whose spheres gain most s electrons in r²SCAN. Beside an H, those must also match the metals that hold the electrons in our DFT code. If that leaves no O or no metal, the most changed one is added, which is that within 4 Å whose 1s level the defect moves most, up or down. In, Ga and Zn count as bonded to O within 2.65, 2.35 and 2.5 Å, and to H within 2.45, 2.2 and 2.25, and H to O within 1.3.", "film's_making": "The film is modelled by 8 cubic, periodic and stoichiometric cells of 174 atoms, with no surface and no hydrogen of their own. A learned potential cooled each from a melt, at 10 K/ps from 1,900 to 700 K, at no pressure. r²SCAN relaxed the cells to zero pressure, though a cube keeps a shear stress of about 1 GPa, and aged them: it put a vacancy (neutral, and +2) or a proton at each O, or a hydride beside each metal atom, relaxed, undid that and relaxed again, and kept any form that was over 0.04 eV lower with no O–O or metal–metal bond. A wider search can still find lower ones. A sputtered or ALD film isn't made so, and its structure may differ.", "known_errors": "Against PySCF's r²SCAN with all electrons in 11 small molecules, the gradients at In, Ga and Zn were on average 10 to 12% too small with the usual potentials, and 2 to 4% with semicore ones, which free the next s and p shells. With either they were about 4% too small at O, and 3% too large at H. In four cells of amorphous InGaZnO₄, semicore potentials raised In's by 10%, Ga's by 9% and Zn's by 4%. No value here is corrected for that. In five defects' cells with the usual potentials, a cutoff of 600 eV or four k-points moved an element's in r²SCAN by under 1% on average. No larger cell was tried, and no second code has repeated a film.", "lab_check": "Against seven measured couplings of Zn, Ga and O in crystalline oxides and hydroxides, r²SCAN's median miss was 20%, which misses our bar of 15%, LAK's 20% and HSE06's 18%. r²SCAN's were 20 to 26% too small at three Ga, 43% at the one Zn, and up to 17% too large at three O. With semicore potentials, which we tried afterwards, its median miss was 18%. We found none at In or H, or in a film.", "series": "Quadrupole couplings: added H atoms in amorphous Ga–Zn oxide (Ga:Zn = 5:1)", "cell": {"name": "cell 6, site 141", "atoms_with_no_defect": "Ga60 Zn12 O102", "side_Å": 12.78, "film's_density_g/cm³": 5.2}, "charge": "+1", "hydrogen_is": "a hydroxyl", "atoms_within_4_Å_of_the_defect_or_described_below,_by_their_numbers_in_this_cell,_xyz_in_Å": "H 174: 0.00 0.00 0.00; O 108: -0.82 -0.13 -0.57; O 74: 1.42 0.54 0.52; Ga 22: -1.09 1.51 -1.49; Ga 44: -0.83 -1.72 -1.55; Ga 14: 2.09 0.76 -1.24; O 104: 0.71 1.95 -1.64; Zn 65: 1.23 2.32 1.52; Ga 10: 2.57 -0.44 1.59; O 141: 0.53 -2.81 -1.13; O 103: -1.48 -1.71 2.20; O 105: 2.00 -0.63 -2.38; O 75: -2.21 2.37 -0.42; Ga 53: -2.78 -1.63 0.82; O 135: -2.34 -2.43 -0.79; Zn 66: 2.55 -2.26 -1.37; O 172: 1.72 -1.41 2.95; Ga 49: 0.18 -2.50 2.76; O 91: 3.27 -1.72 0.51; Ga 23: -2.23 2.69 1.38; O 171: -0.93 -1.44 -3.34; O 110: -0.44 3.41 1.55; O 149: -2.10 1.63 2.85; O 87: -2.05 1.32 -3.04; O 109: -3.85 -0.11 0.64; O 134: 1.32 1.69 3.36", "nuclei": [{"nucleus": "²H of atom 174", "is": "a hydroxyl's H", "neighbours_(and_how_many_O_each_metal_has)": "nearest O at 1.009 and 1.60 Å; its O has Ga at 1.87 Å (4 O), Ga at 1.91 Å (4 O)", "C_Q_MHz": {"r²SCAN": 0.172, "LAK": 0.169, "HSE06": 0.172}, "η": {"r²SCAN": 0.07, "LAK": 0.08, "HSE06": 0.08}}, {"nucleus": "¹⁷O of atom 108", "is": "a hydroxyl's O", "neighbours_(and_how_many_O_each_metal_has)": "Ga at 1.87 Å (4 O), Ga at 1.91 Å (4 O); H at 1.009 Å", "from_the_defect_Å": 1.01, "in_the_perfect_film": "Ga at 1.81 Å (4 O), Ga at 1.83 Å (4 O), Ga at 2.23 Å (5 O)", "moved_from_there_Å": 0.35, "in_the_perfect_film_in_r²SCAN": {"C_Q_MHz": 5.34, "η": 0.22}, "C_Q_MHz": {"r²SCAN": 5.08, "LAK": 4.95, "HSE06": 5.21}, "η": {"r²SCAN": 0.8, "LAK": 0.91, "HSE06": 0.77}}, {"nucleus": "⁷¹Ga of atom 22", "is": "the most changed metal within 4 Å", "neighbours": "O at 1.78, 1.83, 1.87 and 1.91 Å; nearest metal Ga at 3.12 Å", "from_the_defect_Å": 2.39, "in_the_perfect_film": "O at 1.79, 1.83, 1.87 and 1.89 Å; nearest metal Ga at 3.05 Å", "moved_from_there_Å": 0.23, "in_the_perfect_film_in_r²SCAN": {"C_Q_MHz": -9.9, "η": 0.83}, "C_Q_MHz": {"r²SCAN": 21.8, "LAK": 22.0, "HSE06": 22.7}, "η": {"r²SCAN": 0.48, "LAK": 0.48, "HSE06": 0.48}}], "other_atoms_within_4_Å": {"columns": "the atom (and its neighbours), its distance from the defect in Å, C_Q in MHz in the perfect film in r²SCAN, the same here in r²SCAN, LAK and HSE06, and η here in r²SCAN", "rows": ["O 74 (Ga2Zn) 1.60 4.74 2.54 2.38 2.67 0.61", "Ga 44 (4 O) 2.46 14.0 13.5 13.5 14.2 0.37", "Ga 14 (4 O) 2.54 26.4 24.0 24.0 24.6 0.45", "O 104 (Ga3) 2.64 5.78 5.65 5.24 5.89 0.56", "Zn 65 (4 O) 3.04 15.9 16.1 16.3 16.4 0.37", "Ga 10 (4 O) 3.05 13.4 -11.6 -11.5 -12.1 0.87", "O 141 (Ga2Zn) 3.07 4.64 4.78 4.44 4.97 0.36", "O 103 (Ga3) 3.15 6.81 6.52 6.11 6.72 0.51", "O 105 (Ga2Zn) 3.17 -4.71 4.57 4.26 4.74 0.95", "O 75 (Ga2Zn) 3.27 4.87 -4.52 -4.24 -4.72 0.83", "Ga 53 (4 O, was 5 O) 3.33 -11.4 8.6 8.6 8.9 0.82", "O 135 (Ga3) 3.46 5.84 6.37 6.05 6.53 0.34", "Zn 66 (5 O) 3.68 17.0 16.1 16.4 16.1 0.36", "O 172 (Ga3) 3.70 5.83 6.01 5.66 6.19 0.38", "Ga 49 (4 O) 3.72 -9.5 -11.7 -11.8 -12.2 0.32", "O 91 (Ga2Zn) 3.73 5.81 5.81 5.41 6.00 0.24", "Ga 23 (4 O) 3.76 -32.9 -30.2 -30.1 -31.3 0.90", "O 171 (Ga3) 3.76 6.09 6.23 5.83 6.43 0.29", "O 110 (Ga2Zn) 3.77 6.24 6.26 5.90 6.44 0.09", "O 149 (GaZn2) 3.90 4.94 4.91 4.48 5.11 0.74", "O 87 (Ga3) 3.90 6.01 6.18 5.88 6.30 0.49", "O 109 (Ga3) 3.91 3.92 4.35 4.14 4.46 0.89", "O 134 (GaZn2) 3.99 4.36 4.66 4.44 4.75 0.85"]}, "run_times": ["r²SCAN ground state, with core levels and field gradients, in VASP, 2 runs (174 to 175 atoms): 408 to 543 s each on 16 vCPUs (AMD EPYC).", "LAK ground state, with core levels and field gradients, in VASP (175 atoms): 705 s on 16 vCPUs (Intel Xeon).", "HSE06 ground state, with core levels and field gradients, in VASP (175 atoms): 3,640 s on 16 vCPUs (Intel Xeon)."]}